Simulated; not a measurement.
{"formula": "BaCaAuSb", "space_group": "F-43m", "property": "Mössbauer parameters", "of": {"nucleus": "121Sb"}, "method": {"name": "r²SCAN+rVV10", "program": "dft", "known_error": "In our tests its isomer shifts missed 16 measured ones by 0.5 mm/s on average, and its quadrupole couplings missed 83 measured ones of various elements, three of them Sb's, by 10% in the median."}, "notes": ["The parameters are for atoms at rest. Velocities are for the γ ray of 37.13 keV.", "The isomer shift is against InSb, from the density at the nucleus by a straight line that is fitted to the measured shifts of 16 sites. In our tests that line put InSb itself at +0.47 mm/s, and not at zero. How well it ranks similar crystals hasn't been tested.", "The values leave out spin–orbit coupling.", "The remaining notes are on the crystal's structure and ground state.", "Without spin–orbit coupling, a narrow gap in r²SCAN+rVV10 of a compound of Sb, Te, Hg or Tl can be too wide as well as too narrow."], "values": {"sites": {"Sb": {"isomer_shift_mm_per_s": 0.65, "quadrupole_coupling_mm_per_s": 0}}}, "structure": {"cell": {"a": 7.86}, "sites": [["Ba", "4a", 0, 0, 0], ["Ca", "4b", 0.5, 0.5, 0.5], ["Au", "4c", 0.25, 0.25, 0.25], ["Sb", "4d", 0.75, 0.75, 0.75]], "relaxed_in": "r²SCAN+rVV10", "starting_structure": "a calculated one from the Alexandria database"}, "ground_state": {"method": "r²SCAN+rVV10", "program": "dft", "energy_above_hull_meV_per_atom": 87, "magnetic_order": "none"}, "notes_on_the_results": {"notes": ["By Löwdin's projections, Sb's valence shell holds 1.55 s and 3.97 p electrons. These counts move charge from anions to cations, so they compare only between sites with like neighbours, and to about 0.03 electron. In a few test crystals an s electron was worth about −19 mm/s of shift, and a p electron +1."]}, "run_times": {"this_property": ["r²SCAN+rVV10 single point with electric field gradients (4 atoms, 7×7×7 k-mesh): 8 s on 4 vCPUs (AMD EPYC).", "r²SCAN+rVV10 single point (4 atoms, 7×7×7 k-mesh): 8 s on 4 vCPUs (AMD EPYC).", "Together these used 64 vCPU-seconds."]}}